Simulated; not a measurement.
{"reaction": "NiF2 + NH3 → NiF(NH2) + HF", "what": "Exchange of F in nickel difluoride with NH3, in the gas", "ligands": {"NH2": "amido"}, "about": "Each species is calculated as one uncharged molecule in vacuum, in its lowest form found, whatever its form in a real solid, liquid or vapour. Molecules are chosen to fill series, and some have never been made.", "series": ["Exchange of F in MF2 with NH3, in the gas", "Exchange of X in NiX2 with NH3, in the gas", "Exchange of F in NiF2 with a co-reactant, in the gas"], "method": {"program": "The DFT code, in Gaussian basis sets, with all electrons and scalar relativity (X2C).", "structures": "Shapes, conformers and spins were searched with the learned potential OrbMol-v2. The lowest few of each spin were then relaxed in PBE0-D3(BJ), which also gave the harmonic vibrations. That used x2c-TZVPPall on C and H, and the energies' basis on other atoms.", "energies": "Single points on those structures, each with a search for lower electronic states, in x2c-TZVPPall (quadruple zeta from K on) with added diffuse functions, and with no counterpoise correction. Open shells are unrestricted, and so is a singlet where that lowers it. Each species has the spin that is lowest in ωB97M-V, which is the main method. ωB97M(2) is a double hybrid. Its second-order term can fail badly for a partly filled d shell, above all in the first row.", "CCSD(T)": "On restricted Hartree–Fock orbitals, in x2c-TZVPPall, plus MP2's change on going to x2c-QZVPPall with added diffuse functions. Hf to Hg instead have cc-pwCVTZ-PP and cc-pwCVQZ-PP, with core potentials. The valence is correlated, with any shells just under it, and the rest is frozen. It isn't extrapolated to a complete basis. Where CCSD(T)'s reference wasn't Hartree–Fock's lowest determinant, both runs of MP2 kept that reference, by maximum overlap. ", "thermal_terms": "An ideal gas at 1 bar, of rigid rotors with PBE0-D3(BJ)'s unscaled harmonic vibrations. The entropy of modes under about 100 cm⁻¹ is damped by Grimme's formula. Only one conformer counts, so entropies and free energies of floppy molecules are rough. All the methods share these terms, and the spin–orbit shift.", "charges_and_bond_orders": "Intrinsic charges and spin populations come from the DFT code's own form of intrinsic atomic orbitals, and bond orders are Wiberg–Mayer indices in similar orbitals.", "spin_orbit_coupling": "Only degenerate radicals' first-order lowering is counted, from their PBE0 orbitals, or for a free atom from the DFT code's built-in PBE atom."}, "check_against_measurements": "This reaction counts as unchecked, as the check had too few cases like it. On 30 measured exchange enthalpies (nearly all the mean, per ligand, of replacing all of a centre's halides, methyls or hydrides with HF or water), ωB97M-V is off by a mean of 5 kJ/mol (11%), and passes the marks that were set beforehand.", "check_of_the_search": "Of 139 random reactions that were searched again, with 2.5 times the effort and other random starts, 0 of 263 species and 2 of 32 saddles came out over 4 kJ/mol lower. The largest fall in a barrier was 41 kJ/mol (13%). The reaction enthalpies moved by a mean of 0.1 kJ/mol (0.04%). That leaves out 1 whose repeat hadn't ended.", "doubts": ["Some of these results are doubtful; see the notes after them."], "products_less_reactants": {"enthalpy_at_298_K_kJ_per_mol": {"ωB97M-V": 36.6, "PBE0-D3(BJ)": 29.5, "r²SCAN-D4": 33.5, "ωB97M(2)": 29.2, "CCSD(T)": 35.4}, "agreement": "The 5 values agree on its sign. They span 7 kJ/mol, or 20% of ωB97M-V's.", "its_parts_kJ_per_mol": {"ωB97M-V electronic energy": 42.2, "spin–orbit shift": 0.1, "PBE0-D3(BJ) zero-point energy": -6.4, "heating to 298 K": 0.7}, "PBE0-D3(BJ)_entropy_at_298_K_J_per_mol_K": 5, "ωB97M-V_Gibbs_energy_at_1_bar_kJ_per_mol": {"298 K": 35, "500 K": 33, "700 K": 31}, "D3(BJ)_dispersion's_part_of_PBE0's_value_kJ_per_mol": -1.6}, "barrier": {"path": "One step, in the reactant's spin, in which one molecule of the co-reactant binds to the centre, and passes a hydrogen to the leaving ligand's donor atom. No other mechanism was searched, and one may be faster. Any complex of the two reactants isn't calculated here. Where a Lewis acid meets a base such as NH3 or H2O, the barrier from their complex can be higher by 100 kJ/mol or more.", "no_result": "The learned potential OrbMol-v2 found a saddle point, but neither PBE0-D3(BJ) nor ωB97M-V gave one from it that joins these reactants and products. That doesn't show that there is none."}, "species": [{"species": "NiF2", "name": "nickel difluoride", "formula": "F2Ni", "spin": "triplet", "⟨S²⟩_in_ωB97M-V": 2.006, "spins_tried": ["singlet", "triplet"], "electronic_energies_of_other_low_spins_over_this_one_kJ_per_mol": {"broken-symmetry singlet (a mixture of spins, with ⟨S²⟩ = 1.00 in ωB97M-V)": {"ωB97M-V": 67.6, "PBE0-D3(BJ)": 60.7, "r²SCAN-D4": 60.9, "ωB97M(2)": 61.1}}, "starts_relaxed": {"by the learned potential": 14, "by DFT, until clearly higher": 7}, "in_PBE0-D3(BJ)": {"bonds_to_the_centre": [{"ligand": "F", "count": 2, "distances_Å": {"Ni–F": 1.698}, "bond_order": 0.59, "relaxed_force_constant_N_per_m": 442, "ligand's_intrinsic_charge_e": -0.67}], "angles_degrees": {"F–Ni–F": [180]}, "centre's_charge_e": {"intrinsic": 1.33, "Bader": 1.31}, "centre's_intrinsic_spin_population": 1.72, "dipole_moment_D": 0.0, "highest_filled_level_eV": -9.65, "orbital_gap_eV": 5.54, "zero_point_energy_kJ_per_mol": 10.2, "entropy_at_298_K_J_per_mol_K": 263, "strongest_harmonic_infrared_bands_[cm⁻¹,km/mol]": [[135, 58], [821, 186]], "atoms_Å": "Ni 0.000 0.000 0.000; F -1.423 0.366 0.853; F 1.423 -0.366 -0.853"}}, {"species": "NH3", "name": "ammonia", "formula": "H3N", "smiles": "N", "spin": "singlet"}, {"species": "NiF(NH2)", "name": "amidofluoronickel", "formula": "H2FNNi", "spin": "triplet", "⟨S²⟩_in_ωB97M-V": 2.007, "spins_tried": ["singlet", "triplet"], "electronic_energies_of_other_low_spins_over_this_one_kJ_per_mol": {"broken-symmetry singlet (a mixture of spins, with ⟨S²⟩ = 0.93 in ωB97M-V)": {"ωB97M-V": 47.3, "PBE0-D3(BJ)": 45.3, "r²SCAN-D4": 43.7, "ωB97M(2)": 33.3}}, "starts_relaxed": {"by the learned potential": 30, "by DFT, until clearly higher": 10}, "in_PBE0-D3(BJ)": {"bonds_to_the_centre": [{"ligand": "F", "count": 1, "distances_Å": {"Ni–F": 1.738}, "bond_order": 0.43, "relaxed_force_constant_N_per_m": 390, "ligand's_intrinsic_charge_e": -0.74}, {"ligand": "NH2", "count": 1, "distances_Å": {"Ni–N": 1.759}, "bond_order": 0.86, "relaxed_force_constant_N_per_m": 397, "ligand's_intrinsic_charge_e": -0.47}], "angles_degrees": {"F–Ni–N": [180]}, "centre's_charge_e": {"intrinsic": 1.21, "Bader": 1.16}, "centre's_intrinsic_spin_population": 1.69, "dipole_moment_D": 3.44, "highest_filled_level_eV": -7.66, "orbital_gap_eV": 4.3, "zero_point_energy_kJ_per_mol": 69.6, "entropy_at_298_K_J_per_mol_K": 287, "strongest_harmonic_infrared_bands_[cm⁻¹,km/mol]": [[461, 141], [634, 61], [775, 146], [1579, 37], [3584, 34]], "atoms_Å": "Ni 0.000 0.000 0.000; F 1.424 -0.655 -0.752; N -1.442 0.662 0.760; H -2.270 0.135 0.994; H -1.570 1.626 1.028"}}, {"species": "HF", "name": "hydrogen fluoride", "formula": "HF", "smiles": "F", "spin": "singlet"}], "notes_on_the_results": {"doubts": ["The DFT code warned of NiF2 in CCSD(T) (reference not lowest), so that method's value is less sure.", "CCSD(T) is unsure for NiF(NH2), whose T1 diagnostic is 0.040."]}, "run_times": ["search over shapes, conformers and spins, with the learned potential OrbMol-v2, 4 runs (2 to 5 atoms): 9 to 26 s each on 4 vCPUs (AMD EPYC).", "PBE0-D3(BJ) relaxations and vibrations, in the DFT code, 4 runs (2 to 5 atoms): 4 to 837 s each on 4 vCPUs (AMD EPYC).", "single points in four functionals, with PBE0's charges and bond orders, in the DFT code, 6 runs (2 to 5 atoms): 9 to 127 s each on 4 vCPUs (AMD EPYC).", "CCSD(T) in a triple-zeta basis, and MP2 in a quadruple-zeta one, in the DFT code, 4 runs (2 to 4 atoms): 3 to 374 s each on 4 vCPUs (AMD EPYC, Intel Xeon).", "CCSD(T) in a triple-zeta basis, and MP2 in a quadruple-zeta one, in the DFT code (5 atoms): 120 s on 8 vCPUs (AMD EPYC).", "search for the saddle point, with the learned potential OrbMol-v2 (7 atoms): 99 s on 4 vCPUs (AMD EPYC).", "PBE0-D3(BJ) saddle search and vibrations, in the DFT code (7 atoms): 227 s on 4 vCPUs (AMD EPYC).", "ωB97M-V saddle search, relaxations and vibrations, in the DFT code (7 atoms): 472 s on 4 vCPUs (AMD EPYC)."]}